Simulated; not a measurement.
{"formula": "Cu3PSe2S2", "space_group": "Pmn2_1", "property": "doping limits", "method": {"name": "r²SCAN supercells of the charged native defects, at one k-point, corrected for their size, and set against HSE06's band edges", "program": "VASP 6.6.1, with our DFT code for the band edges and the permittivity, and pydefect 0.10.1 for the correction", "known_error": "Where two crystals' limits differed by 0.75 eV or more, the one with the lower value had reached the higher measured carrier density in 26 of 26 p-type pairs, mostly against three oxides, and 36 of 47 n-type ones, and in wide gaps the limits can be too hopeful by 0.7 eV or more."}, "notes": ["The limits are from vacancies of Cu, P, Se and S; the vacancy of a whole PSe₂S₂ ion; interstitial Cu, P, Se and S; the antisites S on Cu, S on P, Se on Cu, Se on P, Cu on S, Cu on Se, P on Cu, Cu on P, P on S and P on Se. Net charges are in brackets, with any spin. With its electrons paired, each is taken at its usual charges, or, if it has none, at growing charges of both signs, up to one that is too great for it, and beyond 4 only as far as its ions' full charges lead. Unpaired electrons are tried where one of those states has a level for them. A listed state needn't be the defect's stable one anywhere in the gap, and at a high charge may include carriers that the host traps beside it. No molecular ion was calculated as an interstitial. The supercell has 64 atoms, and its images lie 11.6 Å apart. There, at one mean-value k-point, away from Γ, VASP relaxed 91 defect structures with PBEsol, and then, with r²SCAN, each defect's best at each charge that it held. A relaxation stops, often at its first step in the second functional, once it is predicted to gain under 4 meV more in the first or 8 meV in the second, and that gain is counted. One that runs out of steps may have up to 50 meV left. The size correction (after Kumagai and Oba) uses a static permittivity of 11.4 to 11.8 by axis.", "A limit is the Fermi level at which the first of these native defects costs nothing, and says nothing of whether a dopant dissolves or is shallow.", "The remaining notes are on the crystal's structure and ground state.", "r²SCAN puts Cu's and Ag's filled d levels too high, so such a compound's gap is typically 0.6 to 1.1 eV too narrow, and can close."], "values": {"host_band_gap_eV": 1.57, "p_type_limit_above_valence_band_eV": -1.1, "n_type_limit_below_conduction_band_eV": 1.03, "growth_for_these_limits": "the best for each doping"}, "structure": {"cell": {"a": 7.371, "b": 6.509, "c": 6.238}, "sites": [["Cu", "2a", 0, 0.1721, 0], ["Cu", "4b", 0.2476, 0.3406, 0.4621], ["P", "2a", 0, 0.8188, 0.492], ["Se", "2a", 0, 0.1435, 0.6127], ["Se", "2a", 0, 0.8241, 0.1311], ["S", "4b", 0.2348, 0.6623, 0.6016]], "relaxed_in": "r²SCAN", "starting_structure": "a calculated one from the Materials Project"}, "ground_state": {"method": "r²SCAN", "program": "our DFT code", "energy_above_hull_meV_per_atom": 19, "magnetic_order": "none"}, "notes_on_the_results": {"notes": ["Aligned by the mean electrostatic potential, HSE06's valence-band top lies 0.56 eV below r²SCAN's, and its conduction-band bottom 0.20 eV above r²SCAN's, whose gap is 0.81 eV with the supercell's settings. The chemical potentials are bounded by the crystal's competing phases, calculated in our DFT code with r²SCAN at 0 K. Any lower form of its own formula is ignored. These energies put the crystal 19 meV per atom above its competing phases of other formulas, which is within the functional's error, so it is taken as level with them, which narrows the chemical potentials' range or fixes them.", "p-type limit: −1.10 eV, counted from the valence-band top into the gap, and so inside the band. Only with the Fermi level there would interstitial Cu (+) cost nothing. This is with chemical potentials, counted from the elements at 0 K, of −0.43 eV for Cu, −0.37 eV for P, 0.00 eV for Se and −0.33 eV for S, in equilibrium with elemental Se, solid Cu₃PS₄ from the Materials Project, solid Cu₃PSe₃S from our own calculations and solid Cu₂PSe₄ from OQMD. The limit depends on how stable solid Cu₃PSe₃S and solid Cu₂PSe₄ really are, for which only a predicted structure was used.", "In that growth, with the Fermi level at the valence-band top, the formation energies, in the order in which the donors would pin it, are 1.10 eV for interstitial Cu (+), 1.24 eV for Se on Cu (+), 4.25 eV for interstitial P (3+), 4.27 eV for the PSe₂S₂ vacancy (3+), 3.42 eV for interstitial P (2+, spin 1/2), 1.78 eV for Cu on Se (+), 4.17 eV for P on Cu (2+), 2.18 eV for Cu on S (+), 2.58 eV for S on Cu (+) and 2.72 eV for interstitial P (+). Where a defect costs more at a greater charge, by these energies it never takes that charge with the Fermi level in the gap. Interstitial Cu (+) has 3 Se at 2.46 to 2.82 Å, 4 Cu at 2.49 to 2.99 Å, 1 S at 2.49 Å and 1 P at 2.56 Å.", "n-type limit: 1.03 eV, counted from the conduction-band bottom into the gap. With the Fermi level there, the Cu vacancy (−) costs nothing. This is with chemical potentials, counted from the elements at 0 K, of −0.14 eV for Cu, −0.18 eV for P, −0.26 eV for Se and −0.59 eV for S, in equilibrium with solid Cu₃PS₄ from the Materials Project, solid Cu₃PSe₃S from our own calculations, solid CuP₂ from the Materials Project and solid Cu₃Se₂ from the Materials Project. The limit depends on how stable solid Cu₃PSe₃S really is, for which only a predicted structure was used.", "In that growth, with the Fermi level at the conduction-band bottom, the formation energies, in the order in which the acceptors would pin it, are −1.03 eV for the Cu vacancy (−), −0.42 eV for P on S (−), −0.36 eV for P on Se (−), −0.49 eV for Cu on P (2−, spin 1), −0.14 eV for Cu on P (−, spin 1/2), −0.36 eV for Cu on P (3−, spin 1/2), 0.18 eV for Cu on P (4−), 0.97 eV for the P vacancy (3−, spin 1), 1.38 eV for the P vacancy (4−, spin 1/2), 0.79 eV for the S vacancy (2−), 0.91 eV for the Se vacancy (2−), 1.38 eV for the Se vacancy (3−, spin 1/2), 2.51 eV for the P vacancy (5−), 1.02 eV for the P vacancy (2−, spin 3/2), 1.71 eV for Cu on Se (3−), 1.82 eV for Cu on S (3−), 3.25 eV for interstitial S (3−, spin 1/2), 2.83 eV for interstitial Se (2−), 1.49 eV for Cu on Se (−), 3.15 eV for interstitial S (2−), 2.08 eV for Cu on S (−) and 2.55 eV for interstitial Se (−, spin 1/2). Where a defect costs more at a greater charge, by these energies it never takes that charge with the Fermi level in the gap. Around the Cu vacancy (−), its 2 nearest S (at first 2.32 Å away) move about 0.05 Å outwards, and its 2 nearest Se (at first 2.42 Å away) move about 0.15 Å inwards.", "The S vacancy (2+), the S vacancy (+), the Se vacancy (2+), the Se vacancy (+), interstitial P (5+), interstitial P (4+), S on Cu (3+), S on Cu (2+), S on P (+), Se on Cu (3+), Se on Cu (2+), Se on P (+), Cu on S (3+), Cu on S (2+), Cu on Se (3+), Cu on Se (2+), P on Cu (4+), P on Cu (+) and P on Cu (3+) are left out, since each doesn't hold that charge here, and takes electrons from the valence band or from distant atoms. Interstitial Se (3−) and Cu on S (4−) are left out, since each doesn't hold that charge here, and gives electrons to the conduction band or to distant atoms. Whether a defect holds a charge was tested only in PBEsol or r²SCAN, so a state that is left out might be held with the Fermi level between r²SCAN's band edge and HSE06's. The p-type limit lies beyond r²SCAN's own band edge, so such a state could pin the Fermi level sooner. A hole or an electron in a wide orbital that is made of a band's own states is taken to move with that band's edge from r²SCAN to HSE06. The formation energies above include that change, which is 1.12 eV for interstitial P (3+), 0.56 eV for interstitial P (2+, spin 1/2), 1.12 eV for S on Cu (+), 2.25 eV for P on Cu (2+), 0.20 eV for the Se vacancy (3−, spin 1/2), 0.40 eV for the P vacancy (5−) and 0.56 eV for interstitial Se (−, spin 1/2). Far inside a band, a charge state that wasn't calculated can form first. So may one that the defect doesn't hold at the band's edge. Such a limit can therefore be too hopeful, by up to about 1 eV."]}, "run_times": {"this_property": ["Our DFT code, r²SCAN single point (16 atoms, 36 k-points): 16 s on 4 vCPUs (Intel Xeon Platinum 8488C).", "Our DFT code, HSE06 single point with band energies (16 atoms, 54 k-points, bands at 3 k-points): 4.8 min on 16 vCPUs (Intel Xeon).", "Our DFT code, r²SCAN single point with band energies (16 atoms, 64 k-points, bands at 4 k-points): 5 s on 16 vCPUs (AMD EPYC).", "Our DFT code, r²SCAN DFPT Γ-point phonons, permittivity and Born charges with their ground state (16 atoms, 96 k-points, 504-point k-mesh for the density and further k-points of its own for the field's response): 4.5 min on 16 vCPUs (AMD EPYC).", "pydefect, finite-size charge corrections, 127 runs: 1 to 4 s each on 4 vCPUs, summing to 4.6 min.", "Its runs, timed or not, include those on the perfect crystal, and any on an element, but not those behind its hull of competing phases."]}}